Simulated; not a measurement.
{"formula": "PtTe", "space_group": "P4_2/mmc", "property": "orbital make-up of the electronic states", "method": {"name": "r²SCAN+rVV10, with Löwdin's projections of the states", "program": "our DFT code", "known_error": "In our tests on 61 crystals, our DFT code and VASP agreed within 0.05 eV on a centre and 1 point on a share nine times in ten, but another choice of orbitals often changes a share by 10 to 60% of itself, and typically moves a centre by 0.1 eV, or by 0.3 for an early metal's d and 0.7 for a metal's p."}, "notes": ["Our DFT code projects the states on free atoms' orbitals, made orthogonal by Löwdin's method, and our own script averages over energy, so counts and shares are approximate.", "A shell's centre is the mean energy of the middle 80% of its filled states, over all its element's atoms, and its marks are the means around their 10% and 90% points. Its count includes its share of the bonds, so a formally empty shell has one too.", "Energies are from the Fermi level, and states are counted down to −12 eV, or −17 for Te 5s and Te 5p. A shell may have gaps between its marks, so its centre is a mean and needn't be a level. Weight in a distant band can pull a mark far out, and the centre too.", "Densities of states are of both spins, and are converged to about 5%, except beside narrow peaks and in dips. Those at the Fermi level are averaged over about 0.1 eV, so beside a steep edge they take in its tail.", "The rest of the states lies in shells that aren't named, such as most elements' outer s, or in no orbital, as between the atoms. Most metals' empty p shells aren't projected on, so their neighbours' counts and shares take in part of that weight.", "These states are calculated without spin–orbit coupling, which would split Pt 5d and Te 5p."], "values": {"filled_shells": {"Pt 5d": {"electrons_per_atom": 9.0, "centre_eV": -2.75, "lower_mark_eV": -5.2, "upper_mark_eV": -1.3}, "Te 5s": {"electrons_per_atom": 1.8, "centre_eV": -12.07, "lower_mark_eV": -13.0, "upper_mark_eV": -7.7}, "Te 5p": {"electrons_per_atom": 4.1, "centre_eV": -3.77, "lower_mark_eV": -6.3, "upper_mark_eV": -0.8}}, "states_at_the_fermi_level_per_eV_per_atom": 0.091, "mean_states_per_eV_per_atom_in_ranges_from_the_fermi_level": {"−1.5 to 0 eV": 0.77, "−0.3 to 0 eV": 0.18, "0 to 0.3 eV": 0.043, "0 to 1.5 eV": 0.21}, "shares_at_the_fermi_level_percent": {"Te 5p": 60, "Pt 5d": 30, "Te 5s": 7, "the rest": 3}, "states_at_the_fermi_level_per_eV_per_atom_of_its_element": {"Pt 5d": 0.055, "Te 5s": 0.012, "Te 5p": 0.11}}, "structure": {"cell": {"a": 3.912, "c": 6.837}, "sites": [["Pt", "2c", 0, 0.5, 0], ["Te", "2e", 0, 0, 0.25]], "relaxed_in": "r²SCAN+rVV10", "starting_structure": "a guess, made by putting other elements into another crystal's structure, and relaxing or resizing it with learned potentials"}, "ground_state": {"method": "r²SCAN+rVV10", "program": "our DFT code", "energy_above_hull_meV_per_atom": 116, "magnetic_order": "none"}, "notes_on_the_results": {"notes": ["Within 1.5 eV of the Fermi level the density of states, per eV and atom and averaged over about 0.1 eV, is highest (1.31) at the lower end of that range. Within 1.5 eV of the Fermi level it is lowest (0.039) at +0.15 eV.", "The remaining notes are on the crystal's structure and ground state.", "The crystal lies 116 meV per atom above another structure of this formula, a measured one (COD 8104022) in space group R-3m."]}, "run_times": {"this_property": ["Our DFT code, r²SCAN+rVV10 single point with density of states (4 atoms, 405 k-points, 2,890-point k-mesh for the density of states): 33 s on 4 vCPUs (Intel Xeon)."]}}